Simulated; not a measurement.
{"formula": "Ti2Fe2Ir2ZnAl", "space_group": "P-4m2", "property": "magnetic moments under pressure", "method": {"name": "r²SCAN, from cells of slightly less and more volume with the shape and atoms relaxed, at 0 K", "program": "dft", "known_error": "In our tests of r²SCAN on three strongly magnetic metals, the net moment's fall with pressure was within 12% of the measured one in two of them, but three times too small in YFe₂, and in 29 crystals whose d ln m/d ln V was 1 or more, another meta-GGA found no magnetic order in half, and typically differed by a factor of two in the rest."}, "notes": ["The values leave out spin–orbit coupling.", "The remaining notes are on the crystal's structure and ground state.", "r²SCAN puts the magnetic metals Cr, Fe and Co too low in energy beside many of their compounds, so one that has been made can seem unstable, most of all where that element is among its competing phases.", "r²SCAN can give a metal moments that are too large, or that the real one lacks, and can choose the wrong order."], "caution": "The crystal's structure or ground state is in some doubt; see the notes after the results.", "values": {"log_moment_slope_with_log_volume": 4.56, "hydrostatic_bulk_modulus_GPa": 190}, "structure": {"cell": {"a": 4.256, "c": 5.922}, "sites": [["Ti", "1a", 0, 0, 0], ["Ti", "1c", 0.5, 0.5, 0.5], ["Fe", "2g", 0, 0.5, 0.2487], ["Ir", "2g", 0, 0.5, 0.7434], ["Zn", "1b", 0.5, 0.5, 0], ["Al", "1d", 0, 0, 0.5]], "relaxed_in": "r²SCAN", "starting_structure": "a calculated one from the Open Quantum Materials Database"}, "ground_state": {"method": "r²SCAN", "program": "dft", "energy_above_hull_meV_per_atom": 79, "magnetic_order": "ferrimagnetic"}, "notes_on_the_results": {"notes": ["With 2% less and more volume (steps of 0.02 in ln V), and the shape and atoms relaxed, in the same magnetic order, the pressure changes by +4.03 and −3.57 GPa, which is a bulk modulus of 190 GPa. Each 1% of volume changes a by 0.34% and c by 0.32%.", "The integral of the spin density's size, which is 0.45 μB per atom, changes by −8.09% when squeezed and by +10.13% when stretched, so d ln m/d ln V is 4.56. The net moment changes by −0.050 and +0.046 μB per formula unit.", "The remaining notes are on the crystal's structure and ground state.", "In its magnetic order, a distortion shifts atoms by up to 0.07 Å, which is averaged out in the structure that is given."]}, "run_times": {"this_property": ["r²SCAN relaxation in a fixed cell, 8 runs (16 atoms, 432 k-points, spin-polarised): from 58 s (1 step) to 2.8 min (5 steps) on 16 vCPUs (AMD EPYC), summing to 15 min."]}}